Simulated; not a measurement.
{"formula": "Y3SbO3", "space_group": "C2/m", "property": "large polarons", "method": {"name": "r²SCAN, by Fröhlich's model and Feynman's solution of it, from the band masses, the Born charges and the vibrations at Γ", "program": "dft", "known_error": "In our tests on six simple semiconductors and halides, the electrons' coupling lay within 20% of the value that follows from measurements in five (listed by Devreese, arXiv:cond-mat/0004497) and was half of it in CuCl (whose measured phonon we took from memory), and holes, edges of d or f bands and compounds of Pb, Bi or Po weren't tested."}, "notes": ["Spin–orbit coupling is left out. Where an edge is made of the levels of Sb, other than s levels, it can change that carrier's mass severalfold, and the other values change with the mass.", "Masses are in electron masses, at the polar phonons' energy from each band edge, and α is the Fröhlich coupling. The model leaves out short-range forces, which can trap a carrier whatever its α.", "Here k is in the reciprocal vectors of the cell that is given."], "caution": "Some of these results are doubtful; see the notes after them.", "values": {"electron_frohlich_coupling": 2.18, "electron_polaron_binding_meV": 101, "electron_polaron_mass_m_e": 4.3, "hole_frohlich_coupling": 1.48, "hole_polaron_binding_meV": 69, "hole_polaron_mass_m_e": 0.54, "mean_longitudinal_polar_phonon_meV": 44}, "structure": {"cell": {"a": 13.067, "b": 3.856, "c": 11.702, "beta": 118.43}, "sites": [["Y", "4i", 0.1204, 0, 0.4419], ["Y", "4i", 0.1285, 0, 0.9009], ["Y", "4i", 0.3431, 0, 0.793], ["Sb", "4i", 0.3813, 0, 0.3189], ["O", "4i", 0.0629, 0, 0.1924], ["O", "4i", 0.3108, 0, 0.5913], ["O", "4i", 0.3363, 0, 0.9851]], "relaxed_in": "r²SCAN", "starting_structure": "a guess, made by putting other elements into another crystal's structure, and relaxing or resizing it with learned potentials"}, "ground_state": {"method": "r²SCAN", "program": "dft", "energy_above_hull_meV_per_atom": 39, "magnetic_order": "none"}, "notes_on_the_results": {"notes": ["ε∞ is 7.86 and ε₀ is 24.5, and 1/ε∞ − 1/ε₀, as a mean over directions, is 0.0887. The longitudinal polar modes that screen most lie between 17 and 71 meV. One mean stands for them only roughly.", "Electrons, at a point near k = (1, 0.33, 0): the conductivity mass is 2.6, and α uses ⟨√m⟩² = 1.8. Summed over the polar modes, α is 2.18, and with a mean phonon of 45 meV the length √(ħ/2mω) is 6.9 Å. The polaron is bound by 101 meV, and its mass is 4.3. With the band's anisotropy, the coupling adds to the polaron's mass, to first order, as α = 2.55 would in a round band. By direction and band, the masses run from about 0.93 to 6.8 or more, so one mass stands for them only roughly. Many carriers would lie further from the edge than the band was followed, so the conductivity mass and the polaron's mass are rough. At 0.40 Å⁻¹ from this edge the band is still within 0.03 eV of it, where even the heaviest fitted mass would put it 0.09 eV away. So the band is flatter along that way than the model takes it to be, or has another valley there, and these carriers' values are rough.", "Holes, at the zone-boundary point k = (0, 0, 0.5): the conductivity mass is 0.34, and α uses ⟨√m⟩² = 0.72. Summed over the polar modes, α is 1.48, and with a mean phonon of 46 meV the length √(ħ/2mω) is 10.8 Å. The polaron is bound by 68.7 meV, and its mass is 0.54. With the band's anisotropy, the coupling adds to the polaron's mass, to first order, as α = 2.49 would in a round band. By direction and band, the masses run from about 0.12 to 9.4 or more, so one mass stands for them only roughly.", "Each band within 0.12 eV of an edge is calculated out to 0.4 Å⁻¹ from it, and interpolated smoothly between the calculated directions. The conductivity mass is from the carriers' mean squared speed in those bands, by Boltzmann's weights. Their kT is set to two fifths of the phonons' energy, so that a parabolic band's current would be carried at that energy.", "For the coupling and the range of masses, a band is taken as a parabola in each direction, which understates α and the polaron's mass where it flattens further out. Where it doesn't reach the phonons' energy, the parabola is fitted where it comes nearest to that, and is rough. In the coupling, a split-off band counts by its Boltzmann factor at 300 K, or is left out if it's over 0.04 eV away and flat in some direction. A polaron's mass is the conductivity mass times the factor that Feynman's whole solution gives for the ellipsoid that best fits its band.", "With so narrow a calculated gap, ε∞ and a light band's mass can be far off, and the polarons' values with them.", "The remaining notes are on the crystal's structure and ground state.", "At its size, the gap in r²SCAN is typically 20 to 40% too narrow, by our tests, and can be under half the real one."]}, "run_times": {"this_property": ["r²SCAN DFPT Γ-point phonons, permittivity and Born charges with their ground state (14 atoms, 108 k-points, 432-point k-mesh for the density and further k-points of its own for the field's response): 4.4 min on 16 vCPUs (Intel Xeon).", "r²SCAN single point with band energies, 2 runs (14 atoms, 108 k-points): 9 s (bands at 197 k-points) and 14 s (bands at 105 k-points) on 16 vCPUs.", "r²SCAN single point with band energies, 3 runs (14 atoms, 108 k-points): from 29 s to 47 s (both of those: bands at 10 k-points) on 4 vCPUs (Intel Xeon), summing to 1.8 min.", "r²SCAN single point with band energies, 3 runs (14 atoms, 108 k-points, bands at 10 k-points): 11 to 16 s each on 4 vCPUs (Intel Xeon), summing to 43 s.", "Together these used 86 vCPU-minutes."]}}